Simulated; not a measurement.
{"formula": "Hf2ON2", "space_group": "P1", "property": "band gap", "method": {"name": "HSE06, without phonons or spin–orbit coupling, but for the values that name the coupling", "program": "dft", "known_error": "In our tests on 150 semiconductors to which it gave 1 to 4 eV, HSE06 missed the measured gap by 0.3 eV on average, and was up to about 1 eV too narrow in ionic ones."}, "notes": ["HSE06's band edges were sought on its k-mesh, at points where the ground state's bands lie at or near their edges, and where its own levels pointed to a narrower gap. So a place that symmetry doesn't fix is usually taken from those bands, and is only rough.", "The change that spin–orbit coupling makes to the gap is from HSE06 made self-consistent with it.", "Coordinates of k are in the reciprocal axes of the conventional cell."], "caution": "The crystal's structure or ground state is in some doubt; see the notes after the results.", "structure": {"cell": {"a": 5.414, "b": 5.459, "c": 10.171, "alpha": 75.58, "beta": 75.03, "gamma": 60.67}, "sites": [["Hf", "1a", 0, 0, 0], ["Hf", "1a", 0.0895, 0.1369, 0.678], ["Hf", "1a", 0.2599, 0.2512, 0.2506], ["Hf", "1a", 0.3688, 0.3516, 0.9294], ["Hf", "1a", 0.4919, 0.4934, 0.5001], ["Hf", "1a", 0.5839, 0.625, 0.1783], ["Hf", "1a", 0.7346, 0.7636, 0.7492], ["Hf", "1a", 0.8665, 0.8704, 0.427], ["O", "1a", 0.0385, 0.7448, 0.8456], ["O", "1a", 0.4872, 0.8029, 0.5932], ["O", "1a", 0.8531, 0.5584, 0.3395], ["O", "1a", 0.9818, 0.3102, 0.0909], ["N", "1a", 0.0926, 0.51, 0.5846], ["N", "1a", 0.2575, 0.8597, 0.3386], ["N", "1a", 0.2832, 0.6092, 0.0922], ["N", "1a", 0.3384, 0.0523, 0.8407], ["N", "1a", 0.5572, 0.2576, 0.3386], ["N", "1a", 0.5879, 0.0129, 0.0858], ["N", "1a", 0.7455, 0.3574, 0.8334], ["N", "1a", 0.7926, 0.1026, 0.5895]], "relaxed_in": "r²SCAN", "starting_structure": "a calculated one from the Materials Project"}, "values": {"band_gap_eV": 3.42, "gap_type": "indirect, but nearly direct", "valence_top_at": "near k = (0.65, 0.32, 0.33)", "conduction_bottom_at": "near k = (0.56, 0.28, 0.31)", "least_direct_gap_eV": 3.44, "least_direct_gap_at": "near k = (0.58, 0.29, 0.3)", "band_gap_with_spin_orbit_eV": 3.4, "least_direct_gap_with_spin_orbit_eV": 3.43}, "ground_state": {"method": "r²SCAN", "program": "dft", "energy_above_hull_meV_per_atom": 71, "band_gap_eV": 2.67, "band_gap_with_spin_orbit_eV": 2.65, "magnetic_order": "none"}, "notes_on_the_results": {"notes": ["At their nearest, the two edges' k-points lie 0.10 Å⁻¹ apart.", "The remaining notes are on the crystal's structure and ground state.", "The crystal lies 71 meV per atom above another structure of this formula, one from the Materials Project in space group P1 too but with its atoms arranged differently."]}, "run_times": {"this_property": ["HSE06 single point with band energies, 2 runs (20 atoms): 74 s (18 k-points, bands at 3 k-points) and 1.8 min (60 k-points, bands at 10 k-points) on 16 vCPUs (Intel Xeon).", "HSE06+SOC single point with band energies (20 atoms, 18 k-points, bands at 3 k-points): 4.8 min on 32 vCPUs (Intel Xeon).", "Together these used 3.4 vCPU-hours."]}}